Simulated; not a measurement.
{"formula": "V3Al", "space_group": "Pm-3n", "property": "optical response and colour of a metal", "method": {"name": "r²SCAN", "program": "dft", "known_error": "In our tests on 21 metals, its reflectance near 633 nm missed the measured one by 4 percentage points in the median, but by 19 to 28 in copper, TiN and AuAl₂, and in an earlier test by 38 in VN."}, "notes": ["The spectrum is that of independent particles, without local fields or spin–orbit coupling. The free electrons' damping isn't calculated, but taken as 0.1 eV. The transitions between bands are smeared by 0.1 eV, and their lifetimes, which would smooth peaks and dips, are left out.", "A reflectance is a flat surface's at normal incidence, and the colour is that of its mirror reflection in daylight. They and ε are means over polarisations. The film is free-standing and has that mean ε, and the sunlight is AM1.5G. The sphere is far smaller than the wavelength, and a value for a range is a mean over photon energy.", "These are the figures of the magnetic order that is given, and can change much with that order. The plasma energy and colour can be far off if the moments are false. Its magnetic order, with its orbitals, has less symmetry than the structure, and so adds to any difference between polarisations. Domains, or warmth, would average that part out.", "The lowest plasmon is taken as the first energy at which ε₁ rises through zero with an ε₂ under 2, or under 5 if that zero is sharp. The strongest peak of energy loss can lie far higher. Over 8 eV ε₁ often grazes zero, so the plasmon can be many eV wide, and another zero could have counted. Its energy hasn't been tested against measurement.", "The remaining notes are on the crystal's structure and ground state.", "A real form can lie above another if it is made at high pressure or temperature. DFT can also misrank two forms, as r²SCAN puts rutile above anatase, and hcp Co above bcc.", "r²SCAN can give a metal moments that are too large, or that the real one lacks, and can choose the wrong order."], "caution": "The crystal's structure or ground state is in some doubt; see the notes after the results.", "values": {"unscreened_plasma_energy_of_free_electrons_eV": 2.65, "lowest_plasmon_eV": 18.95, "interband_onset_eV": null, "reflectance_percent": {"450 nm": 55, "550 nm": 58, "633 nm": 56, "650 nm": 56}, "permittivity_at_633_nm": {"ε1": 4.2, "ε2": 27}, "interband_ε2": {"0.5 eV": 79, "0.75 eV": 51, "1 eV": 39, "1.25 eV": 35, "1.5 eV": 30, "2 eV": 27, "3 eV": 19, "5 eV": 9.2}, "colour_CIELAB": {"L*": 80, "a*": -2, "b*": 2, "C*": 3}, "sunlight_absorbed_by_an_opaque_piece_percent": 41, "daylight_through_a_10_nm_film_percent": 16, "width_of_hyperbolic_range_eV": null, "absorption_of_a_small_sphere_in_water_um2_per_um3": {"400 to 700 nm": 11, "700 to 1350 nm": 4.2}, "mean_interband_ε2_from_800_to_2500_nm": 44}, "structure": {"cell": {"a": 4.843}, "sites": [["V", "6c", 0.25, 0, 0.5], ["Al", "2a", 0, 0, 0]], "relaxed_in": "r²SCAN", "starting_structure": "a calculated one from the Materials Project"}, "ground_state": {"method": "r²SCAN", "program": "dft", "energy_above_hull_meV_per_atom": 96, "magnetic_order": "antiferromagnetic"}, "notes_on_the_results": {"notes": ["The mean ε₁ first rises through zero at 0.40 eV, but with an ε₂ of 87 that is too damped to count as a plasmon. The lowest zero that is sharp, or has little loss, is the plasmon at 18.95 eV.", "The mean ε₂ of the transitions between bands is already over 1 at 0.3 eV, the lowest energy that is looked at, so no onset is given. A clear window, in which it stays under 1 just above the plasmon, is looked for only where the plasmon lies under 5 eV.", "At 633 nm, depending on the polarisation, the reflectance runs from 53 to 58%, a contrast of 5 points.", "The absorption of a small sphere of it in water has no strong, clear peak between 0.5 and 5 eV, but rises to 54 μm² per μm³ by 5 eV. The sphere's plasmon needs ε₁ near −3.5 and a small ε₂.", "From 2.57 eV to 2.94 eV, ε₁ is negative for one polarisation and positive for another, and that is the widest of several such stretches. But to count as hyperbolic it has to be larger in size than ε₂ in both, and no such range is 0.05 eV wide. Within that stretch it comes nearest at 2.76 eV, where ε is −3.4 + 19i at 40° from a and 1.8 + 21i at 55° from c.", "The order of its spins splits polarisations that the structure makes alike, so its contrast between polarisations and any hyperbolic range may owe something to that order, and aren't given as values.", "The remaining notes are on the crystal's structure and ground state.", "The crystal lies 96 meV per atom above another structure of this formula, one from our own calculations in space group Fm-3m.", "In its magnetic order, a distortion strains the crystal by up to 0.9% and shifts atoms by up to 0.06 Å, which is averaged out in the structure that is given."]}, "run_times": {"this_property": ["r²SCAN single point with independent-particle optics (8 atoms, 864 k-points, 66 empty bands, spin-polarised): 37 min on 16 vCPUs (AMD EPYC)."]}}